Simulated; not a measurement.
{"formula": "Li2B10H10", "space_group": "P6_422", "property": "Seebeck coefficient against doping and temperature", "of": {"carriers": "electrons"}, "method": {"name": "Boltzmann equation at a constant relaxation time, on HSE06's bands with spin–orbit coupling, as our own script fitted them to its levels and r²SCAN's", "program": "The DFT code and BoltzTraP2 26.3.1", "known_error": "In our only tests with gaps over 1 eV in r²SCAN, on three oxides and TiCoSb, whose gaps reach 2.2 eV, it fell short of all 14 measured coefficients, typically by a third. Our checks add no k-points between the lines that a note describes, so a value can occasionally be off by several times what they show, above all where many bands cross near an edge, as in a supercell."}, "notes": ["Each mass is that of one parabolic band with as many electrons and the same conductivity or Seebeck coefficient.", "The values without an axis are for grains of all orientations side by side.", "While one sign of carrier conducts, the coefficient depends on how the relaxation time changes with energy, and not on its length. The second set of values has scattering in proportion to the density of states, which in doped crystals missed measurements by more, nearly always falling short, and sometimes had the wrong sign.", "The highest power factor is sought among the dopings of 10¹⁷ to 10²¹ per cm³ that give the coefficient the carriers' own sign, and leave the Fermi level within 0.5 eV of the gap.", "Doping only moves the Fermi level in the static crystal's bands, which is crude at 10²¹ per cm³. Phonon drag and polarons are left out, and whether the crystal can be so doped or so heated isn't calculated.", "The remaining notes are on the crystal's structure and ground state.", "The gap in r²SCAN is typically 20 to 30% too narrow, by our tests."], "structure": {"cell": {"a": 7.033, "c": 14.694}, "sites": [["Li", "6f", 0.5, 0, 0.2446], ["B", "6i", 0.3486, 0.6972, 0], ["B", "12k", 0.1215, 0.4902, 0.2517], ["B", "12k", 0.1245, 0.3925, 0.3668], ["H", "6i", 0.2504, 0.5008, 0], ["H", "12k", 0.0886, 0.2711, 0.6033], ["H", "12k", 0.1931, 0.4626, 0.1823]], "relaxed_in": "r²SCAN", "starting_structure": "a measured one, of the deuterated compound, from the Crystallography Open Database"}, "values": {"net_doping_per_cm3": [1e+18, 1e+19, 1e+20, 1e+21], "seebeck_coefficient_microvolt_per_K": {"300 K": [-626, -428, -233, -64], "600 K": [-708, -510, -313, -122], "900 K": [-756, -557, -359, -164]}, "seebeck_coefficient_with_scattering_by_density_of_states_microvolt_per_K": {"300 K": [-570, -372, -177, -3], "600 K": [-660, -461, -264, -72], "900 K": [-723, -525, -327, -139]}, "seebeck_coefficient_by_axis_microvolt_per_K": {"a": {"300 K": [-626, -428, -233, -52], "600 K": [-702, -504, -306, -112], "900 K": [-751, -553, -355, -160]}, "c": {"300 K": [-624, null, null, null], "600 K": [null, null, null, -142], "900 K": [null, null, null, null]}}, "conductivity_over_relaxation_time_1e18_per_ohm_m_s": {"300 K": [0.0097, 0.096, 0.91, 5.2], "600 K": [0.0045, 0.045, 0.43, 3.1], "900 K": [0.0026, 0.026, 0.25, 2.0]}, "conductivity_over_relaxation_time_by_axis_1e18_per_ohm_m_s": {"a": {"300 K": [0.01, 0.1, 0.98, 5.6], "600 K": [0.0047, 0.047, 0.45, 3.1], "900 K": [0.0026, 0.026, 0.26, 2.0]}, "c": {"300 K": [0.0083, null, null, null], "600 K": [null, null, null, 3.1], "900 K": [null, null, null, null]}}, "fermi_level_above_the_conduction_band_bottom_eV": {"300 K": [-0.13, -0.07, -0.01, 0.08], "600 K": [-0.34, -0.22, -0.1, 0.04], "900 K": [-0.57, -0.39, -0.21, -0.02]}, "conductivity_mass_in_electron_masses": {"300 K": [2.9, 2.9, 3.1, 5.4], "600 K": [6.3, 6.3, 6.5, 9.1], "900 K": [11, 11, 11, 14]}, "seebeck_mass_in_electron_masses": {"300 K": [2.8, 2.8, 2.7, 2.2], "600 K": [2.6, 2.6, 2.6, 2.3], "900 K": [2.5, 2.5, 2.5, 2.3]}, "highest_power_factor_over_relaxation_time_1e10_W_per_m_K2_s": {"300 K": 5.3, "600 K": 5.9, "900 K": 5.8}, "doping_at_that_power_factor_per_cm3": {"300 K": 2e+20, "600 K": 4e+20, "900 K": 7e+20}, "seebeck_coefficient_at_that_power_factor_microvolt_per_K": {"300 K": -181, "600 K": -193, "900 K": -196}, "gap_of_these_bands_eV": 6.01}, "ground_state": {"method": "r²SCAN", "program": "dft", "energy_above_hull_meV_per_atom": 63, "magnetic_order": "none"}, "notes_on_the_results": {"notes": ["The bands are r²SCAN's, corrected by a fit to HSE06's own levels at 20 k-points. Near the edges the fit misses a point that is left out of it by about 3 meV, on average.", "The bands have a gap of 6.01 eV.", "The sums count the calculated bands' states within 1.2 eV of the band edges, with BoltzTraP2's limit on the Fermi function's argument (fd._FD_XMAX) set to 60. For the second set, our script finds the mean squared velocity at each energy in bins of 0.005 meV, on up to eight randomly shifted k-meshes.", "BoltzTraP2 interpolated the bands from 56 k-points that symmetry leaves distinct, and misses further points near the edges by about 1 meV. The crystal's lattice planes lie up to 14.7 Å apart, so each k-point near a band edge was put on a line of 12 across the zone, at right angles to those planes. As a check, the sums were repeated with lines of half as many, and with a Fourier series that is smoother from one line to the next, each time with other random shifts. That changes the given tables of Seebeck coefficients and conductivities by 5% or less, with a coefficient's size taken as at least 86 μV/K and at most 500. Any that it changes by over 5%, or doesn't give, is null, as is an axis's coefficient wherever its conductivity is. So is any mass or power factor that rests on one, or itself changes by over 10%, or whose best doping isn't settled."]}, "run_times": {"this_property": ["r²SCAN+SOC single point with band energies, 3 runs (66 atoms, 32 k-points): from 29 s (bands at 6 k-points) to 82 s (bands at 41 k-points) on 16 vCPUs (AMD EPYC), summing to 2.6 min.", "Gaussian-process model of a hybrid's correction to the bands, 2 runs: 1 s each on 4 vCPUs.", "HSE06+SOC single point with band energies, 2 runs (66 atoms, 18 k-points, bands at 7 k-points, light settings): 8.9 to 9.9 min each on 16 vCPUs (AMD EPYC).", "r²SCAN+SOC single point with band energies (66 atoms, 32 k-points, bands at 45 k-points): 78 s on 16 vCPUs (Intel Xeon).", "BoltzTraP2, band interpolation and Boltzmann transport, 3 runs (66 atoms, 23 bands): from 18 s (56 irreducible k-points) to 21 s (32 irreducible k-points) on 4 vCPUs (AMD EPYC), summing to 60 s.", "Together these used 6.1 vCPU-hours."]}}